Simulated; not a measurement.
{"material": "amorphous Si₀.₉Al₀.₁O₁.₄₂N₀.₃₅ on Si₃Ge", "family": "amorphous insulators on silicon, germanium and other cubic channels", "design": {"channel": "Si3Ge", "host": "Si", "guest": "Al", "share": 0.1, "nitrogen": 0.2}, "what": "one cell of amorphous Si₀.₉Al₀.₁O₁.₄₂N₀.₃₅", "formula": "Al4N16O60Si39", "method": "Quenched from the melt with the learned potential PET-MAD, which also gave the vibrations, and relaxed with its cell in r²SCAN (our DFT code). The gap with vibrations is from one snapshot, so its difference from the gap at rest is noisy. A gap is at Γ. It passes over one filled level for every 20 anions, and up to as many empty ones that are spread over fewer than ten atoms. The optical permittivity is from r²SCAN in VASP.", "check_against_measurements": {"summary": "This method failed its check, against internal photoemission from one group on 12 channels and photoemission from seven groups on silicon. Between channels, a change in the insulator's conduction edge over the channel's valence edge was 0.68 eV off (root mean square), where 0.5 was allowed and predicting no change gives 0.70. A change of insulator was 0.69 eV off for electrons, against 0.64, and 0.87 for holes, against 0.92. Without silica, both were about twice as far off as predicting no change. Against internal photoemission, the conduction edges of insulators other than silica lay 0.5 eV too low on silicon, on average, and 0.5 eV too high on germanium. Barriers for holes were 0.7 eV too high on average, and Al₂O₃'s and HfO₂'s on silicon 0.9 to 2.3 eV too high. Nine of the alloy channels weren't compared, SiGe among them. The channel's gap, which the barrier for electrons subtracts, is unchecked, as are the density, the permittivity and the bonds.", "properties": {}}, "caveats": ["By our own rule, a cell is partly crystallised if its cations' strongest Bragg peak is over half a perfect crystal's. Glassy ones have 0.15 to 0.4 of it, and some lie between.", "The hybrid's gaps of these glasses can miss those of real films by about 2 eV either way. Silica's is 9.9 eV against a measured 8.9 (Afanas'ev and Stesmans, 2000)."], "quench_ps": 14.1, "partly_crystallised": false, "density_g_cm3": 2.436, "optical_permittivity_zz": 2.475, "gap_ev": {"r2scan": 3.818, "hse06": 4.772, "dielectric_dependent_pbe0": 6.958, "dielectric_dependent_pbe0_with_vibrations": 6.65}, "cations": {"Al": {"anions_around": 4.0, "median_bond_angstrom": 1.825}, "Si": {"anions_around": 4.0, "median_bond_angstrom": 1.634}}, "largest_force_left_ev_angstrom": 0.027, "structure_from_learned_potential": {"lattice_angstrom": [[11.745, 0.0, 0.0], [0.0, 11.745, 0.0], [0.0, 0.0, 11.745]], "sites_fractional": [["O", 0.5338, 0.3519, 0.3524], ["O", 0.2328, 0.8448, 0.9868], ["O", 0.8303, 0.4841, 0.6671], ["O", 0.3955, 0.9846, 0.988], ["Si", 0.3568, 0.5983, 0.7768], ["Si", 0.7689, 0.5778, 0.3366], ["Si", 0.7802, 0.4131, 0.5621], ["Si", 0.0005, 0.2349, 0.2187], ["O", 0.277, 0.6019, 0.4422], ["O", 0.2638, 0.575, 0.6774], ["O", 0.39, 0.9949, 0.3276], ["Si", 0.7793, 0.9416, 0.7367], ["O", 0.5949, 0.7228, 0.5282], ["N", 0.8641, 0.7691, 0.9961], ["Si", 0.94, 0.2163, 0.4717], ["Si", 0.1043, 0.018, 0.088], ["Si", 0.5344, 0.3557, 0.6314], ["O", 0.1459, 0.5053, 0.0989], ["O", 0.1612, 0.4355, 0.5326], ["Si", 0.3994, 0.2646, 0.9971], ["O", 0.5262, 0.9297, 0.4954], ["Si", 0.7822, 0.357, 0.2005], ["O", 0.5171, 0.7962, 0.9027], ["Si", 0.5214, 0.4517, 0.8675], ["O", 0.0625, 0.7756, 0.3905], ["O", 0.7455, 0.2948, 0.3247], ["Si", 0.2695, 0.2949, 0.2377], ["O", 0.0396, 0.1088, 0.1716], ["O", 0.468, 0.5653, 0.3616], ["O", 0.009, 0.2333, 0.3561], ["O", 0.0814, 0.0107, 0.696], ["O", 0.1401, 0.8037, 0.7738], ["O", 0.9827, 0.6243, 0.579], ["Si", 0.2025, 0.4843, 0.4121], ["O", 0.4472, 0.2572, 0.6733], ["O", 0.7892, 0.4988, 0.2275], ["N", 0.3035, 0.3977, 0.3435], ["O", 0.8299, 0.9983, 0.0548], ["O", 0.2744, 0.1713, 0.2941], ["Si", 0.4822, 0.9051, 0.3654], ["Si", 0.7128, 0.8348, 0.3204], ["Si", 0.7993, 0.0958, 0.9562], ["O", 0.9766, 0.943, 0.4781], ["Si", 0.1903, 0.7556, 0.8917], ["N", 0.7249, 0.4904, 0.4446], ["O", 0.3886, 0.4797, 0.8382], ["O", 0.6632, 0.35, 0.1311], ["O", 0.6559, 0.8597, 0.0729], ["Si", 0.0548, 0.1862, 0.9159], ["N", 0.2297, 0.9811, 0.1607], ["Si", 0.6335, 0.8578, 0.5475], ["Si", 0.5702, 0.6865, 0.846], ["Si", 0.3181, 0.9048, 0.0765], ["N", 0.6578, 0.3244, 0.5563], ["N", 0.029, 0.6939, 0.1687], ["O", 0.1282, 0.3146, 0.204], ["O", 0.576, 0.5678, 0.9187], ["O", 0.8463, 0.1157, 0.4465], ["Si", 0.6031, 0.261, 0.0425], ["Al", 0.5191, 0.8766, 0.0219], ["O", 0.8342, 0.0133, 0.6341], ["Si", 0.0047, 0.7648, 0.0446], ["O", 0.036, 0.1799, 0.5625], ["Si", 0.1798, 0.9144, 0.7025], ["O", 0.182, 0.8677, 0.5682], ["O", 0.2478, 0.361, 0.7265], ["N", 0.3384, 0.2022, 0.8769], ["O", 0.8238, 0.8431, 0.2263], ["O", 0.4819, 0.194, 0.088], ["Si", 0.8357, 0.7326, 0.8519], ["O", 0.4497, 0.4302, 0.5412], ["N", 0.437, 0.7655, 0.3648], ["N", 0.6939, 0.176, 0.9864], ["Si", 0.6601, 0.3559, 0.4103], ["Si", 0.3442, 0.6604, 0.3367], ["O", 0.1711, 0.9824, 0.3789], ["O", 0.244, 0.1603, 0.6604], ["Al", 0.9522, 0.7654, 0.2778], ["O", 0.0305, 0.898, 0.0816], ["O", 0.089, 0.3107, 0.9758], ["N", 0.5151, 0.345, 0.9577], ["O", 0.885, 0.6566, 0.3636], ["O", 0.758, 0.018, 0.845], ["Si", 0.7892, 0.8712, 0.0725], ["Si", 0.1821, 0.4629, 0.6679], ["O", 0.0579, 0.4803, 0.7254], ["Si", 0.434, 0.4283, 0.4047], ["Al", 0.0167, 0.6302, 0.439], ["Si", 0.1612, 0.3708, 0.0724], ["Si", 0.2639, 0.0334, 0.29], ["O", 0.866, 0.8403, 0.7705], ["N", 0.2989, 0.3219, 0.0945], ["N", 0.0928, 0.5366, 0.3355], ["Si", 0.1287, 0.5953, 0.2042], ["Si", 0.5523, 0.6798, 0.4027], ["O", 0.5996, 0.9077, 0.289], ["N", 0.143, 0.0778, 0.962], ["Si", 0.947, 0.5567, 0.694], ["N", 0.6719, 0.6911, 0.3206], ["N", 0.7517, 0.886, 0.455], ["O", 0.7045, 0.7065, 0.8213], ["O", 0.8844, 0.3329, 0.5193], ["O", 0.6625, 0.8891, 0.6767], ["Al", 0.291, 0.0525, 0.8922], ["Si", 0.8495, 0.9894, 0.5008], ["O", 0.0666, 0.2166, 0.7821], ["O", 0.4777, 0.6579, 0.7415], ["O", 0.579, 0.4255, 0.7414], ["Si", 0.1027, 0.8955, 0.4596], ["O", 0.2874, 0.9641, 0.7701], ["O", 0.0797, 0.7002, 0.9509], ["Si", 0.3236, 0.2461, 0.7385], ["Si", 0.1062, 0.1445, 0.6734], ["O", 0.4208, 0.8337, 0.1294], ["O", 0.9237, 0.1526, 0.933], ["O", 0.9146, 0.63, 0.8054], ["O", 0.293, 0.67, 0.8743], ["O", 0.2623, 0.6521, 0.2271], ["N", 0.9014, 0.3034, 0.1542]]}, "structure_after_r2scan": {"lattice_angstrom": [[11.691, -0.152, -0.162], [-0.152, 11.859, -0.225], [-0.162, -0.225, 11.744]], "sites_fractional": [["O", 0.525, 0.3554, 0.3488], ["O", 0.2344, 0.8525, 0.9811], ["O", 0.8284, 0.4854, 0.6665], ["O", 0.3996, 0.9916, 0.9868], ["Si", 0.3554, 0.5965, 0.7786], ["Si", 0.7681, 0.575, 0.3369], ["Si", 0.7786, 0.4128, 0.559], ["Si", 0.9998, 0.229, 0.2237], ["O", 0.2763, 0.6047, 0.4455], ["O", 0.2623, 0.5698, 0.6766], ["O", 0.3978, 0.996, 0.3299], ["Si", 0.7894, 0.9376, 0.7366], ["O", 0.5966, 0.7225, 0.5247], ["N", 0.8652, 0.7724, 0.994], ["Si", 0.9362, 0.215, 0.4743], ["Si", 0.1077, 0.0182, 0.0896], ["Si", 0.5322, 0.3588, 0.6313], ["O", 0.1381, 0.5003, 0.1032], ["O", 0.1536, 0.4363, 0.528], ["Si", 0.3972, 0.2728, 0.9971], ["O", 0.5335, 0.9286, 0.4947], ["Si", 0.7826, 0.3519, 0.2024], ["O", 0.5196, 0.8002, 0.8983], ["Si", 0.5212, 0.4554, 0.8699], ["O", 0.0631, 0.7775, 0.3918], ["O", 0.736, 0.2923, 0.3216], ["Si", 0.2704, 0.294, 0.2408], ["O", 0.0429, 0.106, 0.1752], ["O", 0.4644, 0.5656, 0.3632], ["O", 0.0081, 0.2277, 0.3613], ["O", 0.0785, 0.0055, 0.6945], ["O", 0.1419, 0.8023, 0.769], ["O", 0.9832, 0.6236, 0.5807], ["Si", 0.1974, 0.487, 0.4119], ["O", 0.4417, 0.2625, 0.6708], ["O", 0.7944, 0.4926, 0.2308], ["N", 0.2985, 0.4011, 0.3461], ["O", 0.8314, 0.0018, 0.0624], ["O", 0.2821, 0.1738, 0.2973], ["Si", 0.4865, 0.9036, 0.3636], ["Si", 0.7155, 0.8297, 0.3185], ["Si", 0.7969, 0.0932, 0.9617], ["O", 0.9821, 0.9519, 0.4695], ["Si", 0.1904, 0.7573, 0.8883], ["N", 0.7247, 0.4893, 0.4429], ["O", 0.3869, 0.4811, 0.8401], ["O", 0.6665, 0.3483, 0.1256], ["O", 0.6584, 0.8612, 0.0719], ["Si", 0.0533, 0.1809, 0.9196], ["N", 0.2362, 0.986, 0.16], ["Si", 0.639, 0.8564, 0.5452], ["Si", 0.5708, 0.6884, 0.8457], ["Si", 0.323, 0.9131, 0.0731], ["N", 0.6518, 0.3285, 0.5521], ["N", 0.0264, 0.6927, 0.1665], ["O", 0.1279, 0.3102, 0.2082], ["O", 0.5751, 0.5752, 0.9217], ["O", 0.8402, 0.113, 0.451], ["Si", 0.6029, 0.2584, 0.0355], ["Al", 0.522, 0.8836, 0.0184], ["O", 0.8454, 0.0089, 0.6372], ["Si", 0.0067, 0.7646, 0.0449], ["O", 0.0297, 0.1796, 0.5683], ["Si", 0.1793, 0.914, 0.7022], ["O", 0.1849, 0.8718, 0.5662], ["O", 0.2409, 0.3577, 0.7205], ["N", 0.3332, 0.2081, 0.8751], ["O", 0.826, 0.8401, 0.227], ["O", 0.4794, 0.2006, 0.0828], ["Si", 0.8373, 0.7333, 0.849], ["O", 0.4495, 0.4344, 0.5433], ["N", 0.4389, 0.7644, 0.3603], ["N", 0.685, 0.1654, 0.9815], ["Si", 0.6533, 0.3564, 0.406], ["Si", 0.3412, 0.6601, 0.3401], ["O", 0.1794, 0.9833, 0.3784], ["O", 0.2396, 0.1562, 0.6587], ["Al", 0.9513, 0.7621, 0.2778], ["O", 0.0345, 0.897, 0.0853], ["O", 0.0856, 0.3072, 0.9791], ["N", 0.5159, 0.3487, 0.9562], ["O", 0.8847, 0.6579, 0.3641], ["O", 0.7665, 0.0076, 0.8494], ["Si", 0.7922, 0.8736, 0.0721], ["Si", 0.1774, 0.4591, 0.665], ["O", 0.0559, 0.48, 0.7241], ["Si", 0.4306, 0.4322, 0.4074], ["Al", 0.0164, 0.6342, 0.4419], ["Si", 0.1584, 0.368, 0.0789], ["Si", 0.2717, 0.0359, 0.2923], ["O", 0.8724, 0.8356, 0.7672], ["N", 0.2975, 0.3239, 0.0991], ["N", 0.0877, 0.5397, 0.3359], ["Si", 0.1223, 0.5947, 0.2058], ["Si", 0.5529, 0.6797, 0.3975], ["O", 0.603, 0.901, 0.2886], ["N", 0.1432, 0.0774, 0.9651], ["Si", 0.9478, 0.5579, 0.6939], ["N", 0.6721, 0.6859, 0.3171], ["N", 0.757, 0.8817, 0.4551], ["O", 0.7044, 0.7066, 0.8168], ["O", 0.8818, 0.3323, 0.5182], ["O", 0.6693, 0.8874, 0.6754], ["Al", 0.2915, 0.058, 0.8941], ["Si", 0.8543, 0.9888, 0.5018], ["O", 0.0648, 0.2076, 0.7868], ["O", 0.476, 0.6539, 0.741], ["O", 0.5788, 0.429, 0.7445], ["Si", 0.1067, 0.9006, 0.4567], ["O", 0.2874, 0.9687, 0.7713], ["O", 0.0816, 0.7033, 0.9497], ["Si", 0.3197, 0.2477, 0.7365], ["Si", 0.1023, 0.1388, 0.6752], ["O", 0.4249, 0.8424, 0.1242], ["O", 0.9217, 0.1512, 0.9393], ["O", 0.9161, 0.6314, 0.806], ["O", 0.2915, 0.6714, 0.8733], ["O", 0.2577, 0.6504, 0.2295], ["N", 0.8999, 0.2947, 0.1606]]}, "run_times": ["r²SCAN and HSE06 on the channel's crystal in our DFT code (8 atoms): 120 s on 16 vCPUs (Intel Xeon).", "melt, quench and vibrations of the glass with PET-MAD, 6 runs (119 atoms): 1,418 to 2,712 s each on 4 vCPUs (AMD EPYC, Intel Xeon).", "r²SCAN relaxation of the glass in our DFT code, 6 runs (119 atoms): 96 to 355 s each on 16 vCPUs (AMD EPYC, Intel Xeon).", "levels of the glass in our DFT code, once with HSE06 and twice with dielectric-dependent PBE0, 6 runs (119 atoms): 161 to 348 s each on 16 vCPUs (AMD EPYC, Intel Xeon).", "melt and quench of the insulator on the channel with PET-MAD, 10 runs (241 atoms): 651 to 1,617 s each on 16 vCPUs (AMD EPYC, Intel Xeon).", "r²SCAN relaxation of the stack in our DFT code, 10 runs (241 atoms): 133 to 693 s each on 16 vCPUs (Intel Xeon)."]}